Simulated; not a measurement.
{"series": "Loss of an alkene from X in SiH3X, in the gas", "what_changes": "the ligand X", "about": "These values are gathered from the members' own records, and the series may have further members that aren't given here. A pair of members is compared in the methods that have both. The methods disagree on it if two put it in opposite orders, each by more than any stated margin, and it's otherwise too close to tell if one is within that margin. Signs are counted likewise. A percentage is null where the mean size is within the margin. Agreement between methods doesn't show that they're right.", "quantities": [{"quantity": "the reaction's enthalpy at 298 K, in kJ/mol", "methods_and_checks": ["Single points, in Gaussian bases, on PBE0-D3(BJ) structures, with shared vibrational and spin–orbit terms. CCSD(T) is in a triple-zeta basis, with MP2's correction to quadruple zeta. A member may never have been made. The check that follows covers only the members that are marked as within it. On 16 measured enthalpies of reductive elimination (of H2, CH4, SiH4 or a halogen, mostly from groups 13 and 14), ωB97M-V is off by a mean of 11 kJ/mol (3.7%), and passes the marks that were set beforehand."], "members": [{"member": "SiH3(NHEt) (X = NHEt, ethylamido)", "ωB97M-V": 65.9, "PBE0-D3(BJ)": 80.6, "r²SCAN-D4": 70.8, "ωB97M(2)": 67.8, "CCSD(T)": 61.9}, {"member": "SiH3(NHiPr) (X = NHiPr, isopropylamido)", "ωB97M-V": 66.0, "PBE0-D3(BJ)": 76.7, "r²SCAN-D4": 68.0, "ωB97M(2)": 68.4, "CCSD(T)": 63.9}, {"member": "SiH3(NHtBu) (X = NHtBu, tert-butylamido)", "ωB97M-V": 63.1, "PBE0-D3(BJ)": 69.2, "r²SCAN-D4": 62.1, "ωB97M(2)": 65.4, "CCSD(T)": 62.0}, {"member": "SiH3(NEtMe) (X = NEtMe, ethylmethylamido)", "ωB97M-V": 76.8, "PBE0-D3(BJ)": 90.7, "r²SCAN-D4": 81.5, "ωB97M(2)": 79.0, "CCSD(T)": 73.7}, {"member": "SiH3(NEt2) (X = NEt2, diethylamido)", "ωB97M-V": 72.0, "PBE0-D3(BJ)": 85.6, "r²SCAN-D4": 75.8, "ωB97M(2)": 74.0, "CCSD(T)": 69.0}, {"member": "SiH3(NiPr2) (X = NiPr2, diisopropylamido)", "ωB97M-V": 63.0, "PBE0-D3(BJ)": 71.2, "r²SCAN-D4": 62.2, "ωB97M(2)": 64.3, "CCSD(T)": 60.8}, {"member": "SiH3(OEt) (X = OEt, ethoxo)", "ωB97M-V": 58.1, "PBE0-D3(BJ)": 70.3, "r²SCAN-D4": 64.0, "ωB97M(2)": 59.5, "CCSD(T)": 52.7}, {"member": "SiH3(OiPr) (X = OiPr, isopropoxo)", "ωB97M-V": 61.8, "PBE0-D3(BJ)": 70.0, "r²SCAN-D4": 65.2, "ωB97M(2)": 63.5, "CCSD(T)": 58.0}, {"member": "SiH3(OtBu) (X = OtBu, tert-butoxo)", "ωB97M-V": 61.5, "PBE0-D3(BJ)": 65.1, "r²SCAN-D4": 62.5, "ωB97M(2)": 62.5, "CCSD(T)": 58.1}, {"member": "SiH3(StBu) (X = StBu, tert-butanethiolato)", "ωB97M-V": 73.4, "PBE0-D3(BJ)": 82.2, "r²SCAN-D4": 74.5, "ωB97M(2)": 76.8, "CCSD(T)": 73.6}], "agreement": {"margin": 4.0, "all methods": {"on_each_member's_sign": {"agree": 10, "disagree": 0}, "on_each_pair's_order": {"agree": 23, "disagree": 1, "too_close_to_tell": 21}}, "PBE0-D3(BJ) against ωB97M-V": {"on_each_member's_sign": {"agree": 10, "disagree": 0}, "on_each_pair's_order": {"agree": 27, "disagree": 0, "too_close_to_tell": 18}, "mean_difference": 10.0, "mean_absolute_difference_as_percent_of_the_mean_size": 15.1, "mean_absolute_difference_in_changes_between_members_as_percent_of_their_mean_size": 62.2}, "r²SCAN-D4 against ωB97M-V": {"on_each_member's_sign": {"agree": 10, "disagree": 0}, "on_each_pair's_order": {"agree": 25, "disagree": 0, "too_close_to_tell": 20}, "mean_difference": 2.5, "mean_absolute_difference_as_percent_of_the_mean_size": 4.3, "mean_absolute_difference_in_changes_between_members_as_percent_of_their_mean_size": 41.3}, "ωB97M(2) against ωB97M-V": {"on_each_member's_sign": {"agree": 10, "disagree": 0}, "on_each_pair's_order": {"agree": 30, "disagree": 0, "too_close_to_tell": 15}, "mean_difference": 1.96, "mean_absolute_difference_as_percent_of_the_mean_size": 3.0, "mean_absolute_difference_in_changes_between_members_as_percent_of_their_mean_size": 11.3}, "CCSD(T) against ωB97M-V": {"on_each_member's_sign": {"agree": 10, "disagree": 0}, "on_each_pair's_order": {"agree": 28, "disagree": 0, "too_close_to_tell": 17}, "mean_difference": -2.79, "mean_absolute_difference_as_percent_of_the_mean_size": 4.3, "mean_absolute_difference_in_changes_between_members_as_percent_of_their_mean_size": 26.4}}}, {"quantity": "the saddle point's enthalpy over the separate reactants at 298 K, in kJ/mol", "methods_and_checks": ["Single points, in Gaussian bases, on PBE0-D3(BJ) structures, with shared vibrational and spin–orbit terms. CCSD(T) is in a triple-zeta basis, with MP2's correction to quadruple zeta. A member may never have been made. The check that follows covers only the members that are marked as within it. A check on 9 measured activation energies (of β-hydride elimination from alkyls of B, Al and Ga, and of the decay of SiH4, Si2H6 and GeH4) missed its marks, as only 5 gave a saddle in PBE0. With ωB97M-V added for such saddles, 9 of the same cases give one, and ωB97M-V is off by a mean of 10 kJ/mol (6.3%), and most on Si2H6, whose saddle lies under its products. Its changes between like molecules are 83% off, and too few are clear for a verdict."], "members": [{"member": "SiH3(NHEt) (X = NHEt, ethylamido)", "ωB97M-V": 295.8, "PBE0-D3(BJ)": 288.2, "r²SCAN-D4": 282.6, "ωB97M(2)": 298.3, "CCSD(T)": 297.0}, {"member": "SiH3(NHiPr) (X = NHiPr, isopropylamido)", "ωB97M-V": 297.4, "PBE0-D3(BJ)": 289.8, "r²SCAN-D4": 282.9, "ωB97M(2)": 300.1, "CCSD(T)": 299.2}, {"member": "SiH3(NHtBu) (X = NHtBu, tert-butylamido)", "ωB97M-V": 295.9, "PBE0-D3(BJ)": 281.9, "r²SCAN-D4": 263.9, "ωB97M(2)": 299.3, "CCSD(T)": 298.6}, {"member": "SiH3(NEtMe) (X = NEtMe, ethylmethylamido)", "ωB97M-V": 286.8, "PBE0-D3(BJ)": 281.5, "r²SCAN-D4": 274.4, "ωB97M(2)": 287.6, "CCSD(T)": 286.5}, {"member": "SiH3(NEt2) (X = NEt2, diethylamido)", "ωB97M-V": 285.7, "PBE0-D3(BJ)": 280.2, "r²SCAN-D4": 273.3, "ωB97M(2)": 286.9, "CCSD(T)": 285.9}, {"member": "SiH3(NiPr2) (X = NiPr2, diisopropylamido)", "ωB97M-V": 285.4, "PBE0-D3(BJ)": 277.8, "r²SCAN-D4": 269.5, "ωB97M(2)": 286.7, "CCSD(T)": 285.6}, {"member": "SiH3(OEt) (X = OEt, ethoxo)", "ωB97M-V": 262.0, "PBE0-D3(BJ)": 257.5, "r²SCAN-D4": 242.4, "ωB97M(2)": 264.3, "CCSD(T)": 266.8}, {"member": "SiH3(OiPr) (X = OiPr, isopropoxo)", "ωB97M-V": 247.8, "PBE0-D3(BJ)": 241.4, "r²SCAN-D4": 225.5, "ωB97M(2)": 251.0, "CCSD(T)": 255.4}, {"member": "SiH3(OtBu) (X = OtBu, tert-butoxo)", "ωB97M-V": 231.4, "PBE0-D3(BJ)": 223.3, "r²SCAN-D4": 207.0, "ωB97M(2)": 234.9, "CCSD(T)": 241.3}, {"member": "SiH3(StBu) (X = StBu, tert-butanethiolato)", "ωB97M-V": 223.1, "PBE0-D3(BJ)": 207.6, "r²SCAN-D4": 188.6, "ωB97M(2)": 231.2, "CCSD(T)": 233.0}], "agreement": {"margin": 4.0, "all methods": {"on_each_member's_sign": {"agree": 10, "disagree": 0}, "on_each_pair's_order": {"agree": 35, "disagree": 3, "too_close_to_tell": 7}}, "PBE0-D3(BJ) against ωB97M-V": {"on_each_member's_sign": {"agree": 10, "disagree": 0}, "on_each_pair's_order": {"agree": 37, "disagree": 0, "too_close_to_tell": 8}, "mean_difference": -8.21, "mean_absolute_difference_as_percent_of_the_mean_size": 3.0, "mean_absolute_difference_in_changes_between_members_as_percent_of_their_mean_size": 12.3}, "r²SCAN-D4 against ωB97M-V": {"on_each_member's_sign": {"agree": 10, "disagree": 0}, "on_each_pair's_order": {"agree": 36, "disagree": 3, "too_close_to_tell": 6}, "mean_difference": -20.1, "mean_absolute_difference_as_percent_of_the_mean_size": 7.4, "mean_absolute_difference_in_changes_between_members_as_percent_of_their_mean_size": 29.2}, "ωB97M(2) against ωB97M-V": {"on_each_member's_sign": {"agree": 10, "disagree": 0}, "on_each_pair's_order": {"agree": 38, "disagree": 0, "too_close_to_tell": 7}, "mean_difference": 2.9, "mean_absolute_difference_as_percent_of_the_mean_size": 1.1, "mean_absolute_difference_in_changes_between_members_as_percent_of_their_mean_size": 6.6}, "CCSD(T) against ωB97M-V": {"on_each_member's_sign": {"agree": 10, "disagree": 0}, "on_each_pair's_order": {"agree": 39, "disagree": 0, "too_close_to_tell": 6}, "mean_difference": 3.8, "mean_absolute_difference_as_percent_of_the_mean_size": 1.4, "mean_absolute_difference_in_changes_between_members_as_percent_of_their_mean_size": 14.5}}}]}